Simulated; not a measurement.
{"formula": "KLiHfCl6", "space_group": "P-31c", "property": "orbital make-up of the electronic states", "method": {"name": "r²SCAN+rVV10, with Löwdin's projections of the states", "program": "our DFT code", "known_error": "In our tests on 61 crystals, our DFT code and VASP agreed within 0.05 eV on a centre and 1 point on a share nine times in ten, but another choice of orbitals often changes a share by 10 to 60% of itself, and typically moves a centre by 0.1 eV, or by 0.3 for an early metal's d and 0.7 for a metal's p."}, "notes": ["Our DFT code projects the states on free atoms' orbitals, made orthogonal by Löwdin's method, and our own script averages over energy, so counts and shares are approximate.", "A shell's centre is the mean energy of the middle 80% of its filled states, over all its element's atoms, and its marks are the means around their 10% and 90% points. Its count includes its share of the bonds, so a formally empty shell has one too.", "Energies are from the valence-band top, and states are counted down to −17 eV. A shell may have gaps between its marks, so its centre is a mean and needn't be a level. Weight in a distant band can pull a mark far out, and the centre too.", "The shares of the highest filled and the lowest empty state are means over any states that are degenerate with them. Those within 0.3 eV can differ, since a flatter band nearby can outweigh that state.", "The rest of the states lies in shells that aren't named, such as most elements' outer s, or in no orbital, as between the atoms. Most metals' empty p shells aren't projected on, so their neighbours' counts and shares take in part of that weight.", "These states are calculated without spin–orbit coupling, which would split Hf 5d.", "The remaining notes are on the crystal's structure and ground state.", "The gap of a halide in r²SCAN+rVV10 is typically 25 to 35% too narrow, by our tests."], "values": {"filled_shells": {"K 3p": {"electrons_per_atom": 6.0, "centre_eV": -10.84, "lower_mark_eV": -10.9, "upper_mark_eV": -10.8}, "Hf 5d": {"electrons_per_atom": 2.4, "centre_eV": null, "lower_mark_eV": null, "upper_mark_eV": -1.4}, "Cl 3p": {"electrons_per_atom": 5.5, "centre_eV": -1.16, "lower_mark_eV": -2.5, "upper_mark_eV": -0.1}}, "shares_within_0.3_eV_of_the_valence_band_top_percent": {"Cl 3p": 99, "the rest": 1}, "shares_within_0.3_eV_of_the_conduction_band_bottom_percent": {"Hf 5d": 76, "Cl 3p": 17, "the rest": 8}, "shares_of_the_highest_filled_state_percent": {"Cl 3p": 99}, "shares_of_the_lowest_empty_state_percent": {"Hf 5d": 74, "Cl 3p": 13, "the rest": 13}}, "structure": {"cell": {"a": 6.496, "c": 13.368}, "sites": [["K", "2b", 0, 0, 0], ["Li", "2c", "1/3", "2/3", 0.25], ["Hf", "2d", "2/3", "1/3", 0.25], ["Cl", "12i", 0.0109, 0.3745, 0.6439]], "relaxed_in": "r²SCAN+rVV10", "starting_structure": "a calculated one from the Alexandria database"}, "ground_state": {"method": "r²SCAN+rVV10", "program": "our DFT code", "energy_above_hull_meV_per_atom": 18, "magnetic_order": "none"}, "notes_on_the_results": {"notes": ["Part of Hf 5d lies far down, among the s bands, which pull its lower mark down to −13.4 eV, and can pull its centre too, which comes out at −3.34 eV, so neither is given as a value.", "The highest energy at which K 3p holds most of the states is −10.77 eV, and the next band begins 7.60 eV above that."]}, "run_times": {"this_property": ["Our DFT code, r²SCAN+rVV10 single point with density of states (18 atoms, 75 k-points, 500-point k-mesh for the density of states): 21 s on 16 vCPUs (AMD EPYC)."]}}